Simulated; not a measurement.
{"formula": "Y6SeO12", "space_group": "R-3", "property": "Seebeck coefficient against doping and temperature", "of": {"carriers": "holes"}, "method": {"name": "Boltzmann equation at a constant relaxation time, on r²SCAN's bands with spin–orbit coupling", "program": "The DFT code and BoltzTraP2 26.3.1", "known_error": "In our only tests with gaps over 1 eV in r²SCAN, on three oxides and TiCoSb, whose gaps reach 2.2 eV, it fell short of all 14 measured coefficients, typically by a third."}, "notes": ["BoltzTraP2 interpolated the bands from 134 k-points that symmetry leaves distinct, and misses further points near the edges by about 2 meV.", "Each mass is that of one parabolic band with as many holes and the same conductivity or Seebeck coefficient.", "The values without an axis are for grains of all orientations side by side.", "While one sign of carrier conducts, the coefficient depends on how the relaxation time changes with energy, and not on its length. The second set of values has scattering in proportion to the density of states, which in doped crystals missed measurements by more, nearly always falling short, and sometimes had the wrong sign.", "Doping only moves the Fermi level in the static crystal's bands, which is crude at 10²¹ per cm³. Phonon drag and polarons are left out, and whether the crystal can be so doped or so heated isn't calculated.", "The remaining notes are on the crystal's structure and ground state.", "The gap in r²SCAN is typically 20 to 30% too narrow, by our tests."], "caution": "Some of these results are doubtful; see the notes after them.", "values": {"net_doping_per_cm3": [1e+18, 1e+19, 1e+20, 1e+21], "seebeck_coefficient_microvolt_per_K": {"300 K": [763, 564, 367, 174], "600 K": [825, 627, 429, 231], "900 K": [856, 658, 460, 261]}, "seebeck_coefficient_with_scattering_by_density_of_states_microvolt_per_K": {"300 K": [713, 514, 317, 133], "600 K": [813, 614, 417, 225], "900 K": [858, 660, 462, 266]}, "seebeck_coefficient_by_axis_microvolt_per_K": {"a": {"300 K": [763, 565, 367, 174], "600 K": [822, 624, 425, 227], "900 K": [849, 651, 453, 253]}, "c": {"300 K": [761, 562, 365, 172], "600 K": [840, 642, 444, 249], "900 K": [885, 687, 489, 292]}}, "conductivity_over_relaxation_time_1e18_per_ohm_m_s": {"300 K": [0.006, 0.06, 0.59, 5.1], "600 K": [0.0036, 0.036, 0.35, 3.3], "900 K": [0.0027, 0.027, 0.27, 2.6]}, "conductivity_over_relaxation_time_by_axis_1e18_per_ohm_m_s": {"a": {"300 K": [0.0075, 0.074, 0.73, 6.3], "600 K": [0.0044, 0.044, 0.44, 4.1], "900 K": [0.0033, 0.033, 0.32, 3.1]}, "c": {"300 K": [0.003, 0.03, 0.3, 2.5], "600 K": [0.0019, 0.019, 0.19, 1.8], "900 K": [0.0016, 0.016, 0.16, 1.5]}}, "fermi_level_below_the_valence_band_top_eV": {"300 K": [-0.18, -0.12, -0.06, 0.01], "600 K": [-0.41, -0.29, -0.17, -0.05], "900 K": [-0.66, -0.48, -0.3, -0.11]}, "conductivity_mass_in_electron_masses": {"300 K": [4.7, 4.7, 4.8, 5.6], "600 K": [7.9, 7.9, 8.0, 8.5], "900 K": [10, 10, 10, 11]}, "seebeck_mass_in_electron_masses": {"300 K": [8.1, 8.1, 8.0, 7.6], "600 K": [6.5, 6.5, 6.5, 6.2], "900 K": [5.5, 5.5, 5.5, 5.3]}, "highest_power_factor_over_relaxation_time_1e10_W_per_m_K2_s": {"300 K": 15, "600 K": 18, "900 K": 17}, "doping_at_that_power_factor_per_cm3": {"300 K": 8e+20, "600 K": 1e+21, "900 K": 1e+21}, "seebeck_coefficient_at_that_power_factor_microvolt_per_K": {"300 K": 189, "600 K": 231, "900 K": 261}, "gap_of_these_bands_eV": 2.76}, "structure": {"cell": {"a": 9.664, "c": 9.29}, "sites": [["Y", "18f", 0.045, 0.2554, 0.6456], ["Se", "3a", 0, 0, 0], ["O", "18f", 0.0337, 0.2266, 0.4033], ["O", "18f", 0.0436, 0.1772, 0.8925]], "relaxed_in": "r²SCAN", "starting_structure": "a guess, made by putting other elements into another crystal's structure, and relaxing or resizing it with learned potentials"}, "ground_state": {"method": "r²SCAN", "program": "dft", "energy_above_hull_meV_per_atom": 8, "magnetic_order": "none"}, "notes_on_the_results": {"notes": ["The bands have a gap of 2.76 eV, against a gap of 2.76 eV without spin–orbit coupling.", "Within 0.3 eV of their top, the valence bands have maxima at a point near k = (0.43, −0.38, 0.27) (6 valleys), at a point near k = (0.3, 0.33, 0.02) (3 valleys, 0.08 eV lower) and at Γ (one valley, 0.19 eV lower). Here k is in the reciprocal axes of the conventional cell. Valleys with a barrier of under 15 meV between them count as one.", "The highest power factor is sought among the dopings of 10¹⁷ to 10²¹ per cm³ that give the coefficient the carriers' own sign, and leave the Fermi level within 0.5 eV of the gap. At 600 and 900 K it is still rising at one of those limits."]}, "run_times": {"this_property": ["r²SCAN+SOC single point with band energies, 2 runs (19 atoms, 54 k-points): 29 s (bands at 32 k-points) and 65 s (bands at 138 k-points) on 16 vCPUs (Intel Xeon).", "BoltzTraP2, band interpolation and Boltzmann transport (19 atoms, 14 bands, 134 irreducible k-points): 3 s on 4 vCPUs (AMD EPYC).", "BoltzTraP2, band interpolation and search for valleys (19 atoms, 14 bands, 134 irreducible k-points): 2 s on 4 vCPUs (AMD EPYC).", "Together these used 25 vCPU-minutes."]}}